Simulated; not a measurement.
{"formula": "FeNiPd", "space_group": "I4mm", "property": "magnetic moments under pressure", "method": {"name": "r²SCAN, from cells of slightly less and more volume with the shape and atoms relaxed, at 0 K", "program": "dft", "known_error": "In our tests of r²SCAN on three strongly magnetic metals, the net moment's fall with pressure was within 12% of the measured one in two of them, but three times too small in YFe₂, and in 29 crystals whose d ln m/d ln V was 1 or more, another meta-GGA found no magnetic order in half, and typically differed by a factor of two in the rest."}, "notes": ["The remaining notes are on the crystal's structure and ground state.", "r²SCAN puts the magnetic metals Cr, Fe and Co too low in energy beside many of their compounds, so one that has been made can seem unstable, most of all where that element is among its competing phases.", "r²SCAN can give a metal moments that are too large, or that the real one lacks, and can choose the wrong order."], "values": {"log_moment_slope_with_log_volume": 0.48, "hydrostatic_bulk_modulus_GPa": 186}, "structure": {"cell": {"a": 2.657, "c": 10.713}, "sites": [["Fe", "2a", 0, 0, 0], ["Ni", "2a", 0, 0, 0.3495], ["Pd", "2a", 0, 0, 0.6755]], "relaxed_in": "r²SCAN", "starting_structure": "a calculated one from the Alexandria database"}, "ground_state": {"method": "r²SCAN", "program": "dft", "energy_above_hull_meV_per_atom": 70, "magnetic_order": "ferromagnetic"}, "notes_on_the_results": {"notes": ["With 2% less and more volume (steps of 0.02 in ln V), and the shape and atoms relaxed, in the same magnetic order, the pressure changes by +3.91 and −3.55 GPa, which is a bulk modulus of 186 GPa. Each 1% of volume changes a by 0.35% and c by 0.30%.", "The integral of the spin density's size, which is 1.55 μB per atom, changes by −0.98% when squeezed and by +0.92% when stretched, so d ln m/d ln V is 0.48. The net moment changes by −0.038 and +0.035 μB per formula unit."]}, "run_times": {"this_property": ["r²SCAN relaxation in a fixed cell, 7 runs (3 atoms, 6,561 k-points, spin-polarised): from 22 s (2 steps) to 29 s (3 steps) on 16 vCPUs (Intel Xeon), summing to 3.1 min."]}}